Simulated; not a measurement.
{"formula": "BaPt4B", "space_group": "P6/mmm", "property": "electric field gradients and quadrupole couplings", "method": {"name": "r²SCAN", "program": "dft", "known_error": "These runs use's own PAW data, which differ from the ground state's."}, "notes": ["The gradients are for atoms at rest. Vzz is the tensor's principal value of largest size. A coupling is the size of eQVzz/h, for the isotope's tabulated quadrupole moment Q (Stone, IAEA, INDC(NDS)-0833, 2021). A site's number counts its element's sites in the structure's order.", "Spin–orbit coupling is left out, which can move the gradients at and beside Pt. In our tests it moved some heavy elements' by next to nothing, and Bi's in Bi₂Se₃ by over half."], "caution": "Some of these results are doubtful; see the notes after them.", "structure": {"cell": {"a": 5.672, "c": 7.479}, "sites": [["Ba", "1a", 0, 0, 0], ["Ba", "1b", 0, 0, 0.5], ["Pt", "2c", "1/3", "2/3", 0], ["Pt", "6i", 0.5, 0, 0.3025], ["B", "2d", "1/3", "2/3", 0.5]], "relaxed_in": "r²SCAN", "starting_structure": "a calculated one, made by putting other elements into a structure from the Materials Project or the Crystallography Open Database and relaxing it with the learned potential PET-OMat"}, "values": {"sites": {"Ba1": {"Vzz_1e21_V_per_m2": 17.2, "asymmetry": 0.0, "isotope": "137Ba", "quadrupole_coupling_size_MHz": 98.0, "highest_NQR_line_MHz": 49.0}, "Ba2": {"Vzz_1e21_V_per_m2": 22.0, "asymmetry": 0.0, "isotope": "137Ba", "quadrupole_coupling_size_MHz": 126, "highest_NQR_line_MHz": 62.9}, "Pt1": {"Vzz_1e21_V_per_m2": -15.5, "asymmetry": 0.0, "Vzz_axis": "along c"}, "Pt2": {"Vzz_1e21_V_per_m2": 22.9, "asymmetry": 0.6, "Vzz_axis": "at right angles to c"}, "B": {"Vzz_1e21_V_per_m2": -0.21, "asymmetry": 0.0, "isotope": "11B", "quadrupole_coupling_size_MHz": 0.209, "highest_NQR_line_MHz": 0.104}}}, "ground_state": {"method": "r²SCAN", "program": "dft", "energy_above_hull_meV_per_atom": 0, "magnetic_order": "none"}, "notes_on_the_results": {"notes": ["By Löwdin's projections in the DFT code, Pt1's d orbitals hold 9.11 electrons, and dxy + dx²−y² − (dxz + dyz)/2 − dz² is +0.19, with z along the axis of Vzz; Pt2's d orbitals hold 8.91 electrons, and dxy + dx²−y² − (dxz + dyz)/2 − dz² is −0.22, with z along the axis of Vzz. These counts move charge from anions to cations, so they compare only between sites with like neighbours, and to about 0.03 electron. A positive imbalance makes Vzz more positive, but uneven p orbitals, which aren't counted, often outweigh it.", "The gradient at Pt1 and Pt2 is what is left of large parts that cancel.", "At Ba1, Ba2 and B, a coarser mesh of k-points may change the gradient by up to a quarter, or by 0.04 × 10²¹ V/m² where it is small.", "We haven't compared a gradient at Pt1 and Pt2 with measurement, so the known error doesn't cover it."]}, "run_times": {"this_property": ["r²SCAN single point with electric field gradients (12 atoms, 1,089 k-points): 76 s on 4 vCPUs (Intel Xeon).", "r²SCAN single point with electric field gradients on a coarser k-mesh as a check (12 atoms, 567 k-points): 33 s on 4 vCPUs (Intel Xeon).", "r²SCAN single point (12 atoms, 567 k-points): 32 s on 4 vCPUs (AMD EPYC).", "Together these used 9.4 vCPU-minutes."]}}